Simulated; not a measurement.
{"formula": "IrSe2", "space_group": "Pnma", "property": "relaxed structure and ground state", "method": {"name": "PBE+D3", "program": "dft", "in_general": "The crystal is relaxed with density functional theory in a plane-wave PAW code, using PBE+D3, with spin. That is PBE, a GGA functional, with the D3(BJ) correction for dispersion forces. DFT starts from a learned potential's guess (PET-MAD or PET-OMat) where that lies near the starting structure, and from the starting structure too where the guess goes far. A few collinear magnetic orders are tried wherever a moment survives, and the relaxation keeps the starting symmetry unless such an order lowers it. All this is at 0 K, for perfectly ordered crystals, without zero-point energy, spin–orbit coupling or a Hubbard U."}, "values": {"volume_Å3_per_atom": 19.53, "density_g_per_cm3": 9.92, "formation_energy_eV_per_atom": -0.342, "band_gap_eV": 0.07, "least_direct_gap_eV": 0.49, "magnetic_order": "none"}, "structure": {"cell": {"a": 20.959, "b": 3.764, "c": 5.942}, "sites": [["Ir", "4c", 0.0764, 0.25, 0.0728], ["Ir", "4c", 0.3053, 0.25, 0.0626], ["Se", "4c", 0.1209, 0.25, 0.4573], ["Se", "4c", 0.2616, 0.25, 0.6856], ["Se", "4c", 0.3615, 0.25, 0.4312], ["Se", "4c", 0.4918, 0.25, 0.7285]], "relaxed_in": "PBE+D3", "starting_structure": "a measured one from the Crystallography Open Database", "before_relaxation": {"space_group": "Pnma", "cell": {"a": 20.94, "b": 3.74, "c": 5.93}, "sites": [["Ir", "4c", 0.076, 0.25, 0.073], ["Ir", "4c", 0.304, 0.25, 0.058], ["Se", "4c", 0.121, 0.25, 0.455], ["Se", "4c", 0.263, 0.25, 0.676], ["Se", "4c", 0.363, 0.25, 0.426], ["Se", "4c", 0.493, 0.25, 0.73]]}}, "measured": ["Measured at an unlisted temperature: a = 20.940 Å, b = 3.740 Å and c = 5.930 Å (Wyckoff, Crystal Structures, volume 1, 1963; COD 9009096). The relaxed volume is 0.9% larger. In the measured cell, the relaxed fractional coordinates put every atom within 0.07 Å of its measured place."], "notes_on_the_results": {"notes": ["Relaxed IrSe₂: space group Pnma, 24 atoms in the primitive cell, 19.53 Å³ per atom, 9.92 g/cm³", "Neighbours: Ir1 has 6 Se at 2.44 to 2.54 Å [IrSe₆ octahedron, angles 82 to 101°]. Ir2 has 6 Se at 2.42 to 2.52 Å [IrSe₆ octahedron, angles 81 to 100°]. Se1 has 3 Ir (1 at 2.47 and 2 at 2.52 Å). Se2 has 3 Ir (1 at 2.42 and 2 at 2.46 Å) and 1 Se at 2.58 Å. Se3 has 3 Ir (2 at 2.44 and 1 at 2.49 Å) and 1 Se at 2.58 Å. Se4 has 3 Ir (1 at 2.52 and 2 at 2.54 Å). The shortest Ir–Ir distance is 3.76 Å.", "Formation energy: −0.342 eV per atom, from fcc Ir (space group Fm-3m) and trigonal Se (space group P3_121).", "Magnetism: no moments. No lower state came from starting with parallel spins.", "Band gap (PBE+D3): 0.07 eV, indirect, from a point near k = (0, 0.14, 0) to the zone-boundary point k = (0, 0.5, 0.5). The least direct gap is 0.49 eV, at a point near k = (0.32, 0.19, 0). Here k is in the reciprocal axes of the conventional cell."]}, "run_times": {"this_calculation": ["PBE+D3 single point, 3 runs (24 atoms): from 44 s (80 k-points, light settings) to 71 s (128 k-points) on 4 vCPUs (AMD EPYC), summing to 3.1 min.", "PBE+D3 single point, 3 runs (24 atoms): from 12 s (80 k-points, spin-polarised, light settings) to 23 s (196 k-points) on 16 vCPUs, summing to 57 s.", "PBE+D3 relaxation (24 atoms, 40 k-points, 8 steps): 27 s on 16 vCPUs (Intel Xeon).", "PBE+D3 single point with band energies, 3 runs (24 atoms, 96 k-points): from 15 s (bands at 36 k-points) to 51 s (bands at 119 k-points) on 16 vCPUs (AMD EPYC), summing to 81 s.", "s-dftd3, D3 dispersion energies at several volumes (24 atoms): 1 s on 4 vCPUs (Intel Xeon).", "Together these used 56 vCPU-minutes."]}}